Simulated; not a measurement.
{"formula": "Ca2Ir4Ge3Sb", "space_group": "P-4m2", "property": "relaxed structure and formation energy", "method": {"name": "r²SCAN", "program": "our DFT code", "known_error": "On alloys and other crystals with few anions or none in our tests, it missed measured formation enthalpies by 0.05 eV per atom and volumes by 1.5% on average. Its competing phases and elements may have used any of our builds. Put on one zero, their energies agreed within 0.13 meV per atom in nine of ten, but about one magnetic run in fifty ended in another state."}, "notes": ["A learned potential took the relaxation's first steps, and DFT finished it. No distortion of lower symmetry was looked for, except any that an order of spins or orbitals brings, so the crystal may be unstable against one.", "The values with spin–orbit coupling rest on a further run, with no atom moved. All the others leave it out. In our tests on six compounds, our DFT code and VASP differed by 0.01 eV per atom on average in the coupling's effect on the formation energy.", "The hull is built from a list of measured and predicted phases of these elements, in the same method. Most of those were relaxed by a learned potential and then loosely by DFT, which in a few left the potential's cell as it was.", "In our tests the cohesive energies of 22 transition metals missed by 0.4 eV per atom on average, and a compound carries its elements' errors in proportion.", "The states at the Fermi level are averaged over about 0.1 eV.", "A label such as Ir1 counts that element's sites, in the structure's order.", "Our list of phases has no other structure of this formula, so none was compared."], "values": {"formation_energy_eV_per_atom": -0.635, "energy_above_hull_meV_per_atom": 71, "cohesive_energy_eV_per_atom": 5.32, "band_gap_eV": 0.0, "states_at_fermi_level_per_eV_per_atom": 0.47, "unenhanced_sommerfeld_coefficient_mJ_per_K2_per_mol_of_atoms": 1.1, "density_g_per_cm3": 10.51, "volume_Å3_per_atom": 18.78, "magnetic_order": "none", "formation_energy_with_spin_orbit_eV_per_atom": -0.616, "band_gap_with_spin_orbit_eV": 0.0, "states_at_fermi_level_with_spin_orbit_per_eV_per_atom": 0.46, "dimensions_of_bonding": 3, "is_polar": false, "nearest_neighbours_Å": {"Ir–Ge": 2.46, "Ir–Sb": 2.56, "Ca–Ge": 3.24}, "neighbours": {"Ca": "6 Ge (4 at 3.24 and 2 at 3.43 Å), 8 Ir (4 at 3.26 and 4 at 3.28 Å) and 2 Sb at 3.43 Å [1 more Ge at 3.76 Å]", "Ir1 and Ir2": "4 Ge at 2.49 Å, 4 Ir at 3.02 Å and 4 Ca at 3.26 Å", "Ir3": "3 Ge (1 at 2.46 and 2 at 2.56 Å), 2 Sb at 2.56 Å and 4 Ca at 3.28 Å", "Ge1": "4 Ir at 2.56 Å, 4 Sb at 3.02 Å and 4 Ca at 3.43 Å [distorted cuboctahedron]", "Ge2": "5 Ir (1 at 2.46 and 4 at 2.49 Å) and 4 Ca at 3.24 Å [1 more Ca at 3.76 Å]", "Sb": "4 Ir at 2.56 Å, 4 Ge at 3.02 Å and 4 Ca at 3.43 Å [distorted cuboctahedron]"}, "shortest_distances_of_other_pairs_Å": {"Ge–Ge": 3.97}, "lowest_mixture_of_other_formulas": [{"formula": "CaIr2Ge2", "space_group": "I4/mmm", "share_of_atoms": 0.75, "formation_energy_eV_per_atom": -0.736, "structure_is_from": "the Materials Project"}, {"formula": "Ca4Ir7Sb6", "space_group": "Im-3m", "share_of_atoms": 0.212, "formation_energy_eV_per_atom": -0.648, "structure_is_by_analogy": true}, {"formula": "IrSb2", "space_group": "P2_1/c", "share_of_atoms": 0.037, "formation_energy_eV_per_atom": -0.434, "structure_is_from": "the Materials Project"}], "energy_above_that_mixture_meV_per_atom": 71}, "structure": {"cell": {"a": 4.266, "c": 10.318}, "sites": [["Ca", "2g", 0, 0.5, 0.2394], ["Ir", "1a", 0, 0, 0], ["Ir", "1b", 0.5, 0.5, 0], ["Ir", "2g", 0, 0.5, 0.6367], ["Ge", "1c", 0.5, 0.5, 0.5], ["Ge", "2g", 0, 0.5, 0.8746], ["Sb", "1d", 0, 0, 0.5]], "relaxed_in": "r²SCAN", "before_relaxation": {"source": "a calculated one from the Alexandria database", "space_group": "P-4m2", "cell": {"a": 4.298, "c": 10.436}, "sites": [["Ca", "2g", 0, 0.5, 0.2401], ["Ir", "1a", 0, 0, 0], ["Ir", "1b", 0.5, 0.5, 0], ["Ir", "2g", 0, 0.5, 0.637], ["Ge", "1c", 0.5, 0.5, 0.5], ["Ge", "2g", 0, 0.5, 0.874], ["Sb", "1d", 0, 0, 0.5]]}}, "notes_on_the_results": {"notes": ["The formation energy is relative to fcc Ca, fcc Ir, diamond Ge and rhombohedral Sb.", "No lower state came from starting with parallel or opposed spins."]}, "run_times": {"relaxation_and_ground_state": ["The learned potential PET-MAD, first guess at the structure, which DFT may not use (10 atoms): 12 s on 4 vCPUs (AMD EPYC).", "Our DFT code, r²SCAN single point, 8 runs (10 atoms): from 13 s (192 k-points, light settings) to 38 s (192 k-points, spin-polarised, light settings) on 4 vCPUs (AMD EPYC), summing to 3.1 min.", "Our DFT code, r²SCAN single point, 4 runs (20 atoms, spin-polarised, light settings): from 16 s (98 k-points) to 35 s (96 k-points) on 16 vCPUs (AMD EPYC), summing to 1.7 min.", "Our DFT code, r²SCAN relaxation (10 atoms, 196 k-points, 5 steps): 29 s on 4 vCPUs (AMD EPYC).", "Our DFT code, r²SCAN relaxation (10 atoms, 486 k-points, 5 steps): 19 s on 16 vCPUs (AMD EPYC).", "Our DFT code, r²SCAN single point with band energies (10 atoms, 256 k-points, bands at 126 k-points): 17 s on 16 vCPUs (AMD EPYC).", "Our DFT code, r²SCAN single point with density of states (10 atoms, 147 k-points, 1,176-point k-mesh for the density of states): 39 s on 4 vCPUs (AMD EPYC).", "Our DFT code, r²SCAN+SOC single point with density of states (10 atoms, 147 k-points, 1,176-point k-mesh for the density of states): 46 s on 16 vCPUs (AMD EPYC).", "Together these used 67 vCPU-minutes."]}}